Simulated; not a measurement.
{"formula": "Ta2Rh2GaSb", "space_group": "I-42d", "property": "band gap", "method": {"name": "HSE06, without phonons or spin–orbit coupling, but for the values that name the coupling", "program": "dft"}, "notes": ["The change that spin–orbit coupling makes to the gap is from HSE06 made self-consistent with it."], "values": {"band_gap_eV": 1.34, "gap_type": "direct", "valence_top_at": "Γ", "conduction_bottom_at": "Γ", "least_direct_gap_eV": 1.34, "band_gap_with_spin_orbit_eV": 1.26, "least_direct_gap_with_spin_orbit_eV": 1.26}, "structure": {"cell": {"a": 6.063, "c": 12.086}, "sites": [["Ta", "8c", 0, 0, 0.244], ["Rh", "8d", 0.2476, 0.25, 0.125], ["Ga", "4a", 0, 0, 0], ["Sb", "4b", 0, 0, 0.5]], "relaxed_in": "r²SCAN", "starting_structure": "a calculated one from the Open Quantum Materials Database"}, "ground_state": {"method": "r²SCAN", "program": "dft", "energy_above_hull_meV_per_atom": 21, "band_gap_eV": 0.92, "band_gap_with_spin_orbit_eV": 0.88, "magnetic_order": "none"}, "notes_on_the_results": {"on_the_method": {"known_error": "In our tests on 13 compounds of Ru, Rh or Os without moments, to which it gave under 2.3 eV, HSE06's gap was always wider than the measured one, by 0.35 eV on average."}}, "run_times": {"this_property": ["HSE06 single point with band energies (12 atoms, 75 k-points, bands at 5 k-points): 94 s on 16 vCPUs (AMD EPYC).", "HSE06 single point (12 atoms, 16 k-points): 14 s on 16 vCPUs (AMD EPYC).", "HSE06+SOC single point (12 atoms, 16 k-points): 74 s on 16 vCPUs (AMD EPYC).", "Together these used 49 vCPU-minutes."]}}